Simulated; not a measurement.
{"formula": "Sr3Ag2Br8", "space_group": "C2/m", "property": "spin–orbit splittings at the band edges", "method": {"name": "r²SCAN with spin–orbit coupling", "program": "dft", "known_error": "In our tests on 11 semiconductors with no atom heavier than tellurium, r²SCAN's split-off energies were typically 5% under the measured ones (in Carrier and Wei, arXiv:cond-mat/0403409), while its gaps are usually too narrow, and its spin splittings have had only one test against measurement (Sakano et al., arXiv:1205.3005)."}, "notes": ["The bands, and so the gap, were made self-consistent with spin–orbit coupling, with no atom moved.", "The crystal has an inversion, which with time reversal keeps every level twofold, so no band's spins are split.", "The remaining notes are on the crystal's structure and ground state.", "r²SCAN+rVV10 puts Cu's and Ag's filled d levels too high, so such a compound's gap is typically 1 to 2 eV too narrow, and can close."], "structure": {"cell": {"a": 13.042, "b": 9.186, "c": 7.836, "beta": 112.85}, "sites": [["Ag", "4i", 0.3796, 0, 0.9031], ["Sr", "2a", 0, 0, 0], ["Sr", "4h", 0, 0.2563, 0.5], ["Br", "4i", 0.1275, 0, 0.7444], ["Br", "4i", 0.3752, 0, 0.2424], ["Br", "8j", 0.1325, 0.2414, 0.2554]], "relaxed_in": "r²SCAN+rVV10", "starting_structure": "a calculated one from the Alexandria database"}, "values": {"r²SCAN_gap_without_the_coupling_eV": 3.27, "r²SCAN_gap_with_the_coupling_eV": 3.25, "valence_top_at": "Γ", "conduction_bottom_at": "Γ", "valence_spin_splitting_meV": 0, "valence_spin_splitting_coefficient_α_eV_Å": 0, "conduction_spin_splitting_meV": 0, "conduction_spin_splitting_coefficient_α_eV_Å": 0}, "ground_state": {"method": "r²SCAN+rVV10", "program": "dft", "energy_above_hull_meV_per_atom": 65, "magnetic_order": "none"}, "notes_on_the_results": {"notes": ["Without the coupling, neither edge is a threefold level that lies clear of the other bands, so no split-off energy is given."]}, "run_times": {"this_property": ["r²SCAN single point (13 atoms, 24 k-points): 9 s on 4 vCPUs (Intel Xeon).", "r²SCAN single point (13 atoms, 105 k-points): 6 s on 16 vCPUs (Intel Xeon).", "r²SCAN single point with band energies (13 atoms, 24 k-points, bands at 80 k-points): 11 s on 16 vCPUs (Intel Xeon).", "r²SCAN single point with band energies (13 atoms, 24 k-points, bands at 5 k-points): 9 s on 4 vCPUs (Intel Xeon).", "r²SCAN+SOC single point with band energies (13 atoms, 24 k-points, with a search for the band edges over many further k-points): 22 s on 16 vCPUs (Intel Xeon).", "Together these used 12 vCPU-minutes."]}}